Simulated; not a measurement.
{"subject": "Diffusion of one Ag adatom at a B step (with a triangular microfacet) of Pd(111)", "series": ["Adatoms at a B step (with a triangular microfacet) of Pd(111), in which the adatom changes", "Ag adatoms at a B step (with a triangular microfacet) of metals' close-packed faces, in which the substrate's metal changes"], "substrate": "The cell has Pd₉₆ and one adatom, in 10.96 × 12.85 Å at 90°, and is 24.9 Å high. It was cut from the fcc crystal (a = 3.875 Å in PBEsol), with close-packed rows along x, and its lowest 48 atoms are held. The slab is the vicinal (3 3 2) face, whose straight steps have no kinks and lie only five or six rows apart. The clean slab was relaxed in each semilocal method, also from one random shake, which found nothing lower by over 0.02 eV. No other reconstruction was tried, whatever the real face does.", "method": {"PBEsol": "Plane-wave PAW in the DFT code, with a cutoff of 420 eV (the middle of a smooth one), 3 × 3 k-points centred on Γ, Gaussian smearing of 0.15 eV extrapolated to zero, and a dipole correction. Sites and saddles were run without spin, unless a test of each found a lower magnetic state. Each site and saddle is converged to 0.03 eV/Å on DFT's own forces, and each saddle's DFT curvature along its path is negative or nearly zero, unless a doubt says otherwise. Forces had an SCF tolerance of 1e-6 eV an atom, which is looser than the default. Each energy had the default, and the program's search for lower electronic states. In a magnetic slab that search keeps the order of the slab's moments.", "r²SCAN+rVV10": "Converged in the same way at its own lattice constant (+0.4%), with a cutoff of 450 eV. Its points began at PBEsol's, and it had no search of its own for other sites or paths.", "RPBE": "Converged in the same way at its own lattice constant (+2.7%), with a cutoff of 420 eV. Its points began at PBEsol's, and it had no search of its own for other sites or paths.", "search": "The learned potential PET-MAD-S v1.6.0 and then PET-OMAD-S v1.0.0, corrected to this case's 45 PBEsol points, proposed the structures. From 19 unlike places it found 7 sites and traced 5 paths between sites, and 3 exchanges with one surface atom, of which DFT followed the lowest if it came within about 0.6 eV of the hops. Every energy here is DFT's, but which sites a saddle joins, and the stability of each point in other directions, rest on that corrected potential.", "left_out": "The energies have no zero-point or thermal part, and no spin–orbit coupling. The cell is neutral, and the surface has no defects but those named."}, "known_errors": ["Against 5 measured barriers along steps, r²SCAN+rVV10's median error is 35% (0.27 eV), and against 10 measured Ehrlich–Schwoebel barriers it is 0.15 eV (120% of their mean size), with 0.68 eV the worst. PBEsol's are 39% and 136%, and RPBE's 30% and 98%. Always guessing the median measured value would err by 18% and 0.05 eV (44%), so both miss our marks. It was noticed afterwards that one measured descent probably counts from a trap at the step's brink. Counted so, r²SCAN+rVV10's median error falls to 0.10 eV (85%), which still misses. Real steps have kinks, at which descent can be easier. On flat faces, mostly of metals, r²SCAN+rVV10's barriers have a median error of 26% against 87 measurements, which misses our mark of 20%.", "Against 26 measured adsorption energies of metal atoms, nearly all on metals, r²SCAN+rVV10's median error is 26% (0.53 eV; always guessing the measured median gives 15%), and it binds too strongly in 21. That misses our mark of 10%.", "A harder search from other starts, begun on another potential, was made for 7 random cases of this sort (1 slower one had not ended, and may do worse). It changed none of 27 barriers by over 0.03 eV, and 1 more had a value in only one of the searches. Rearranged structures are only met by chance, and it met one over 0.1 eV below the usual search's lowest in none of those cases.", "In 4 random cases at steps, one more layer with a finer k-mesh and more vacuum changed barriers by a mean of 0.02 eV (4% of their mean size) and at most 0.05 eV, and adsorption energies by a mean of 0.01 eV (1% or less of their mean size) and at most 0.01 eV. It changed one case's Ehrlich–Schwoebel barriers by more, from +0.09 to -0.06 eV by a hop, and from -0.07 to -0.16 by exchange. Wider terraces weren't tried. "], "meanings": "An adsorption energy is from the clean slab and the free atom, and is negative where the atom binds. The terrace's hop runs along the step, between the first and second rows behind the edge's own. A barrier for descending counts from the lowest site at the brink, or from the terrace's if the brink has none. An Ehrlich–Schwoebel barrier is the descent's saddle less that of the terrace's hop. In an exchange the adatom takes the place of an atom of the edge, and pushes it out to the step's foot. Exchange on the terrace and along the foot isn't covered, though on some (100) faces it is the terrace's easier move.", "doubts": ["Some of these results are doubtful; see the notes after them."], "energies_eV": {"barrier for hopping on the terrace": {"PBEsol": 0.085, "r²SCAN+rVV10": 0.078, "RPBE": 0.068}, "barrier for hopping along the step's foot": {"PBEsol": 0.38, "r²SCAN+rVV10": 0.374, "RPBE": 0.291}, "barrier for descending by a hop": {"PBEsol": 0.538, "r²SCAN+rVV10": 0.543, "RPBE": 0.394}, "Ehrlich–Schwoebel barrier, by a hop": {"PBEsol": 0.491, "r²SCAN+rVV10": 0.515, "RPBE": 0.35}, "barrier for descending by exchange": {"PBEsol": 0.485, "r²SCAN+rVV10": 0.408, "RPBE": 0.429}, "Ehrlich–Schwoebel barrier, by exchange": {"PBEsol": 0.439, "r²SCAN+rVV10": 0.38, "RPBE": 0.384}, "energy at the step's foot, from the terrace": {"PBEsol": -0.602, "r²SCAN+rVV10": -0.647, "RPBE": -0.407}, "adsorption energy at the step's foot": {"PBEsol": -3.279, "r²SCAN+rVV10": -3.392, "RPBE": -2.267}}, "agreement_between_methods": ["The barrier for hopping along the step's foot spans 0.089 eV among these 3 methods, or 26% of their mean size.", "The adsorption energy at the step's foot spans 1.125 eV among these 3 methods, or 38% of their mean size.", "Of descent by a hop and descent by exchange, descent by a hop is lower in RPBE, while descent by exchange is lower in PBEsol and r²SCAN+rVV10.", "They agree on the sign of each energy that more than one of them gives."], "rates_per_second": {"about": "At 25, 100, 250 and 400 °C, for crossing one copy of that saddle from the site that its barrier counts from, by transition-state theory with no tunnelling or recrossing. Every method takes PBEsol's prefactors, which treat the adatom alone, on a held slab, as a quantum harmonic oscillator. The prefactors haven't been checked against measurements, and an error of 0.1 eV in a barrier changes a rate 49-fold at 25 °C and 5.6-fold at 400 °C.", "hopping on the terrace": {"prefactor": "1.4e12, 1.4e12, 1.4e12, 1.4e12 (from vibrations of 1.8, 1.9 and 4.3 THz at the site, and 2.5 and 4.3 THz across the saddle)", "note": "The barrier is under 3 kT from 25 °C in RPBE, and from 100 °C in PBEsol and r²SCAN+rVV10. The motion is then no longer by separate hops, and the rate is only a scale.", "PBEsol": "5.1e10, 1.0e11, 2.1e11, 3.2e11", "r²SCAN+rVV10": "6.7e10, 1.2e11, 2.5e11, 3.7e11", "RPBE": "1.0e11, 1.7e11, 3.1e11, 4.3e11", "fastest_over_slowest": "1.9, 1.7, 1.5, 1.3"}, "hopping along the step's foot": {"prefactor": "1.7e12, 1.7e12, 1.7e12, 1.7e12 (from vibrations of 2.1, 3.2 and 3.9 THz at the site, and 3.5 and 4.1 THz across the saddle)", "PBEsol": "6.6e5, 1.3e7, 3.8e8, 2.5e9", "r²SCAN+rVV10": "8.3e5, 1.6e7, 4.4e8, 2.8e9", "RPBE": "2.1e7, 2.1e8, 2.7e9, 1.2e10", "fastest_over_slowest": "32, 16, 7.2, 4.6"}, "descending by a hop": {"prefactor": "1.5e12, 1.5e12, 1.5e12, 1.5e12 (from vibrations of 1.8, 1.9 and 4.2 THz at the site, and 2.3 and 4.0 THz across the saddle)", "PBEsol": "1.2e3, 8.2e4, 1.0e7, 1.4e8", "r²SCAN+rVV10": "1.0e3, 7.1e4, 8.9e6, 1.3e8", "RPBE": "3.3e5, 7.3e6, 2.4e8, 1.7e9", "fastest_over_slowest": "3.3e2, 1.0e2, 27, 13"}, "descending by exchange": {"prefactor": "1.4e12, 1.4e12, 1.4e12, 1.4e12 (assumed to be that for hopping on the terrace, so these rates may be tenfold off or more)", "PBEsol": "8.9e3, 4.0e5, 3.0e7, 3.3e8", "r²SCAN+rVV10": "1.8e5, 4.3e6, 1.6e8, 1.2e9", "RPBE": "7.9e4, 2.3e6, 1.0e8, 8.6e8", "fastest_over_slowest": "20, 11, 5.5, 3.8"}}, "sites_and_saddles_in_PBEsol": {"terrace site": {"nearest_neighbours_A": "2 Pd at 2.66, 1 Pd at 2.67", "distance_beyond_the_edge's_row_A": -3.04, "height_over_the_edge's_row_A": 2.2, "most_displaced_atom_of_the_slab": "Pd, by 0.05 Å", "adatom's_Bader_charge_e": 0.18, "adatom's_Hirshfeld_moment_muB": 0.0, "change_in_the_work_function_eV": -0.36, "atoms_around_the_adatom_A": "Ag 0.00 0.00 0.00; Pd -1.41 1.11 -1.97; Pd 1.41 1.11 -1.97; Pd 0.00 -1.24 -2.36; Pd 0.00 3.37 -1.62; Pd 2.74 -1.21 -2.33; Pd -2.74 -1.21 -2.33"}, "saddle on the terrace": {"energy_over_the_terrace_site_eV": 0.085, "nearest_neighbours_A": "2 Pd at 2.60, 1 Pd at 3.08", "distance_beyond_the_edge's_row_A": -3.47, "height_over_the_edge's_row_A": 2.21, "most_displaced_atom_of_the_slab": "Pd, by 0.10 Å", "adatom's_Bader_charge_e": 0.18, "adatom's_Hirshfeld_moment_muB": 0.0, "change_in_the_work_function_eV": -0.36, "adatom's_rough_share_of_the_motion_along_the_path": 0.97, "atoms_around_the_adatom_A": "Ag 0.00 0.00 0.00; Pd 0.69 1.58 -1.95; Pd -0.76 -0.83 -2.35; Pd 1.99 -0.78 -2.21; Pd -2.07 1.48 -1.84; Pd 0.64 -3.10 -2.68; Pd 3.40 1.52 -1.89; Pd -0.72 3.82 -1.57"}, "site at the brink": {"energy_over_the_terrace_site_eV": 0.038, "nearest_neighbours_A": "2 Pd at 2.66, 1 Pd at 2.68", "distance_beyond_the_edge's_row_A": -1.5, "height_over_the_edge's_row_A": 2.18, "most_displaced_atom_of_the_slab": "Pd, by 0.05 Å", "adatom's_Bader_charge_e": 0.16, "adatom's_Hirshfeld_moment_muB": 0.0, "change_in_the_work_function_eV": -0.35, "atoms_around_the_adatom_A": "Ag 0.00 0.00 0.00; Pd 1.40 -0.45 -2.22; Pd -1.40 -0.45 -2.22; Pd 0.00 1.91 -1.88; Pd 0.00 -2.73 -2.59; Pd 2.74 1.87 -1.88; Pd -2.74 1.87 -1.88"}, "saddle of the descent by a hop": {"energy_over_the_terrace_site_eV": 0.576, "nearest_neighbours_A": "2 Pd at 2.61", "distance_beyond_the_edge's_row_A": 1.2, "height_over_the_edge's_row_A": 1.87, "most_displaced_atom_of_the_slab": "Pd, by 0.04 Å", "adatom's_Bader_charge_e": 0.14, "adatom's_Hirshfeld_moment_muB": 0.0, "change_in_the_work_function_eV": -0.3, "adatom's_rough_share_of_the_motion_along_the_path": 0.95, "atoms_around_the_adatom_A": "Ag 0.00 0.00 0.00; Pd 1.40 -0.84 -2.04; Pd -1.41 -0.84 -2.04; Pd 0.00 -3.12 -2.38; Pd 0.00 0.51 -3.90; Pd 4.12 -0.84 -2.04; Pd -4.12 -0.84 -2.04"}, "saddle of the descent by exchange": {"energy_over_the_terrace_site_eV": 0.523, "nearest_neighbours_A": "1 Pd at 2.58, 2 Pd at 2.66", "distance_beyond_the_edge's_row_A": -0.78, "height_over_the_edge's_row_A": 1.71, "most_displaced_atom_of_the_slab": "Pd, by 1.07 Å, with its neighbours 2 Pd at 2.55, 1 Ag at 2.58, 2 Pd at 2.81, 1 Pd at 2.96 Å", "adatom's_Bader_charge_e": 0.12, "adatom's_Hirshfeld_moment_muB": 0.0, "change_in_the_work_function_eV": -0.22, "adatom's_rough_share_of_the_motion_along_the_path": 0.31, "atoms_around_the_adatom_A": "Ag 0.00 0.00 0.00; Pd -0.01 2.13 -1.46; Pd 1.38 -1.26 -1.89; Pd -1.39 -1.26 -1.89; Pd 2.60 1.09 -1.52; Pd -2.62 1.09 -1.52; Pd -0.01 0.11 -3.79; Pd -0.01 -3.54 -2.26"}, "site at the step's foot": {"energy_over_the_terrace_site_eV": -0.602, "nearest_neighbours_A": "1 Pd at 2.68, 2 Pd at 2.74, 2 Pd at 2.77", "distance_beyond_the_edge's_row_A": 2.43, "height_over_the_edge's_row_A": 0.07, "most_displaced_atom_of_the_slab": "Pd, by 0.10 Å", "adatom's_Bader_charge_e": 0.14, "adatom's_Hirshfeld_moment_muB": 0.0, "change_in_the_work_function_eV": -0.11, "atoms_around_the_adatom_A": "Ag 0.00 0.00 0.00; Pd 0.00 -1.06 -2.46; Pd 1.39 1.30 -1.97; Pd -1.39 1.30 -1.97; Pd 1.38 -2.36 -0.46; Pd -1.38 -2.36 -0.46; Pd 2.74 -1.01 -2.37; Pd -2.75 -1.01 -2.37; Pd 0.00 3.58 -1.58"}, "saddle along the step's foot": {"energy_over_the_terrace_site_eV": -0.222, "nearest_neighbours_A": "1 Pd at 2.57, 1 Pd at 2.59, 2 Pd at 2.93", "distance_beyond_the_edge's_row_A": 2.44, "height_over_the_edge's_row_A": 0.14, "most_displaced_atom_of_the_slab": "Pd, by 0.17 Å", "adatom's_Bader_charge_e": 0.17, "adatom's_Hirshfeld_moment_muB": 0.0, "change_in_the_work_function_eV": -0.14, "adatom's_rough_share_of_the_motion_along_the_path": 0.95, "atoms_around_the_adatom_A": "Ag 0.00 0.00 0.00; Pd 0.00 1.37 -2.17; Pd 0.00 -2.54 -0.50; Pd 1.36 -1.02 -2.39; Pd -1.36 -1.02 -2.39; Pd 2.74 1.28 -2.03; Pd -2.74 1.28 -2.04; Pd 2.73 -2.39 -0.52; Pd -2.73 -2.39 -0.52; Pd 1.38 3.59 -1.66; Pd -1.38 3.59 -1.66"}}, "clean_surface": {"work_function_eV": {"PBEsol": 5.19, "r²SCAN+rVV10": 5.08, "RPBE": 4.87}, "largest_Hirshfeld_moment_of_an_atom_muB": {"PBEsol": 0.0, "r²SCAN+rVV10": 0.47, "RPBE": 0.37}}, "free_atom": {"moment_muB": {"PBEsol": 1.0, "r²SCAN+rVV10": 1.0, "RPBE": 1.0}}, "notes_on_the_results": {"doubts": ["For the terrace site, saddle on the terrace, site at the brink, saddle of the descent by a hop, saddle of the descent by exchange, site at the step's foot, saddle along the step's foot and clean slab, the program warned in PBEsol that it couldn't rule out a lower magnetic state.", "The clean slab is magnetic in r²SCAN+rVV10 (up to 0.47 μB on an atom) and RPBE (up to 0.37 μB on an atom), but not in PBEsol. That magnetism may be an error of the functional, which its values then carry."]}, "run_times": ["r²SCAN+rVV10 relaxation of a bulk metal in the DFT code (1 atoms): 9 s on 8 vCPUs (AMD EPYC).", "r²SCAN+rVV10 relaxation of a clean slab (96 atoms): 2,330 s on 16 vCPUs (Intel Xeon).", "PBEsol relaxation of a bulk metal in the DFT code (1 atoms): 7 s on 8 vCPUs (AMD EPYC).", "PBEsol relaxation of a clean slab, 2 runs (96 atoms): 336 to 835 s each on 16 vCPUs (AMD EPYC, AMD EPYC 9755).", "search for sites and paths on the learned potential PET-MAD-S v1.6.0 (97 atoms): 258 s on 8 vCPUs (AMD EPYC).", "PBEsol single points that steer the search in the DFT code, 5 runs (97 atoms): 16 to 27 s each on one H100.", "search for sites and paths on the learned potential PET-OMAD-S v1.0.0, corrected to the DFT points so far, 4 runs (97 atoms): 167 to 442 s each on 8 vCPUs (AMD EPYC, Intel Xeon).", "PBEsol points that settle a minimum, and its search for lower states, in the DFT code, 3 runs (97 atoms): 48 to 59 s each on one H100.", "PBEsol points that settle a saddle, and its search for lower states, in the DFT code, 5 runs (97 atoms): 55 to 110 s each on one H100.", "PBEsol single point of a clean slab, with the search for lower states, in the DFT code (96 atoms): 1,041 s on 16 vCPUs (AMD EPYC).", "PBEsol states of a free atom in the DFT code (1 atoms): 9 s on 8 vCPUs (AMD EPYC).", "PBEsol single points for the adatom's vibrations in the DFT code, 6 runs (97 atoms): 23 to 24 s each on one H100.", "r²SCAN+rVV10 single point of a clean slab, with the search for lower states, in the DFT code (96 atoms): 1,230 s on 16 vCPUs (AMD EPYC 9755).", "r²SCAN+rVV10 states of a free atom in the DFT code (1 atoms): 28 s on 8 vCPUs (AMD EPYC).", "r²SCAN+rVV10 points that settle a minimum, and its search for lower states, in the DFT code, 3 runs (97 atoms): 40 to 48 s each on one H100.", "r²SCAN+rVV10 points that settle a saddle, and its search for lower states, in the DFT code, 4 runs (97 atoms): 43 to 53 s each on one H100.", "RPBE relaxation of a bulk metal in the DFT code (1 atoms): 12 s on 8 vCPUs (AMD EPYC).", "RPBE relaxation of a clean slab, 2 runs (96 atoms): 258 to 980 s each on 16 vCPUs (AMD EPYC 9755).", "RPBE single point of a clean slab, with the search for lower states, in the DFT code (96 atoms): 571 s on 16 vCPUs (AMD EPYC).", "RPBE states of a free atom in the DFT code (1 atoms): 10 s on 8 vCPUs (AMD EPYC).", "RPBE points that settle a minimum, and its search for lower states, in the DFT code, 3 runs (97 atoms): 31 to 38 s each on one H100.", "RPBE points that settle a saddle, and its search for lower states, in the DFT code, 4 runs (97 atoms): 42 to 61 s each on one H100."]}